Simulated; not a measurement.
{"formula": "CaFeN3", "space_group": "Pmma", "property": "band gap", "method": {"name": "HSE06, without phonons or spin–orbit coupling", "program": "dft", "known_error": "In our tests HSE06 left no gap in two magnets that are measured to have one of about 1 eV or more."}, "notes": ["The calculation keeps the crystal's symmetry, so it could miss a gap that needs orbitals or charges to order, or atoms to pair.", "The remaining notes are on the crystal's structure and ground state.", "r²SCAN can give a metal moments that are too large, or that the real one lacks, and can choose the wrong order."], "caution": "The crystal's structure or ground state is in some doubt; see the notes after the results.", "values": {"band_gap_eV": 0.0}, "structure": {"cell": {"a": 5.735, "b": 6.698, "c": 7.168}, "sites": [["Ca", "2e", 0.25, 0, 0.1656], ["Ca", "2f", 0.25, 0.5, 0.1878], ["Fe", "4k", 0.25, 0.2831, 0.845], ["N", "4g", 0, 0.2547, 0], ["N", "4k", 0.25, 0.2388, 0.4351], ["N", "4k", 0.25, 0.2581, 0.5958]], "relaxed_in": "r²SCAN", "starting_structure": "a calculated one from the Alexandria database"}, "ground_state": {"method": "r²SCAN", "program": "dft", "energy_above_hull_meV_per_atom": 88, "band_gap_eV": 0.0, "magnetic_order": "antiferromagnetic"}, "notes_on_the_results": {"notes": ["The bands touch, cross or nearly do, so any gap is under 0.05 eV.", "The band edges aren't followed once the gap has closed, so how far the bands overlap or have crossed is unknown.", "The remaining notes are on the crystal's structure and ground state.", "The crystal's relaxation began in space group Pmma with 10 atoms in the primitive cell, and didn't keep that symmetry.", "Without a U, r²SCAN may turn an insulating nitride with moments into a metal: in our tests HSE06 opened a gap of over 0.3 eV in 12 of 40 such metals."]}, "run_times": {"this_property": ["HSE06 single point with band energies, 4 runs (40 atoms, 45 k-points, spin-polarised): from 2.1 min (bands at 13 k-points) to 2.8 min (bands at 21 k-points) on 32 vCPUs (AMD EPYC), summing to 9.8 min.", "PBEsol+U single point, 2 runs (40 atoms, 9 k-points, spin-polarised): 20 to 22 s each on 4 vCPUs.", "PBEsol+U search for the lowest filling of the orbitals (40 atoms, 9 k-points, spin-polarised, light settings): 37 s on 4 vCPUs (Intel Xeon).", "Together these used 5.3 vCPU-hours."]}}